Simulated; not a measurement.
{"title": "On amorphous SiO₂ with 1.4 free OH per nm², Hhfac hands one hfac to one Si atom, while the rest of it bonds to an O atom", "sort": "barrier of a ligand's transfer to an oxide", "process": "A model of a step in thermal atomic layer etching. Materials and reagents are varied systematically, so this pair needn't be a known or workable etch.", "equation": "O* + Hhfac → O–H* + hfac*", "notation": "A star marks what is bound to the surface. Each gas is the one written molecule, though some would condense or form dimers, as those of Al and Ga do strongly. hfac is hexafluoroacetylacetonate.", "surface": "amorphous SiO₂ with 1.4 free OH per nm². The reacting atom is one of the top Si atoms, chosen for its low coordination. It starts with 4 O as neighbours. Only paths that hand the ligand to that atom were searched.", "series": [{"series": "On oxides, Hhfac hands one hfac to a metal atom, while the rest of it bonds to an O atom", "what_changes": "the surface", "here": "amorphous SiO₂ with 1.4 free OH per nm²"}, {"series": "On amorphous SiO₂ with 1.4 free OH per nm², HL hands one L to one Si atom, while the rest of it bonds to an O atom", "what_changes": "the ligand L", "here": "hfac"}], "method": {"slab": "The slab was cut from a glass that the learned potential PET-MAD-S 1.6 quenched from the melt, and that r²SCAN+rVV10 relaxed to zero stress. Its lower part is held, and the cut bonds there are capped with H or OH. That potential chose which silanols to condense, and annealed the top, and r²SCAN+rVV10 then chose among several forms. For this record DFT relaxed all but the 34 held atoms of the slab's 95 (Si₂₉H₈O₅₈), in a periodic cell of 12.05 by 12.04 Å at 91° (1.45 nm²) that is 27.5 Å high.", "dft": "Plane-wave PAW DFT, with a cutoff of 570 eV (around which the plane waves fade out), the Γ point alone, Gaussian smearing of 0.02 eV and a dipole correction. Each gas is one molecule in a box, at the same cutoff. Structures were converged on r²SCAN+rVV10's own forces, to 0.03 eV/Å unless a doubt says otherwise, by our optimiser, in which a learned potential only chooses the next point. Each energy is then a single point with a search for lower electronic states, magnetic ones included. The values in HSE06-D3(BJ), rev-vdW-DF2, RPBE and ωB97M-V are such single points on r²SCAN+rVV10's structures, and not those methods' own minima or saddles. RPBE has no dispersion term, so can put a state that dispersion binds, as it does a large adsorbed molecule, far too high.", "search": "Paths were searched with the potential PET-MAD (PET-MAD-S 1.6, learned from r²SCAN without spin), with D3(BJ) added. From 8 choices of reacting atoms it relaxed 224 poses with the bonds half made, tried to climb from 32 of them to saddles, and drove the bonds from 20 other starts, and found 40 paths, repeats included. The choices were of these sorts: H goes to a terminal O of the same Si atom; H goes to a bridging O of the same Si atom. 6 of the lowest paths were then tried in DFT. The record gives one that runs downhill from the gas if there is one, and otherwise the lowest, preferring those without side reactions. Each saddle has a negative curvature in DFT, and was followed down on both sides. A lower path, or another reaction altogether, may exist. Any barrier between the gas and the path's start wasn't searched for in DFT.", "zero_point_terms": "They are harmonic, from the vibrations of 12 atoms at and around the reacting bonds, with all the others held. None is given for a value whose free molecule isn't wholly among those atoms.", "warnings": "The optimiser's points go through the program's interface for dynamics, which can warn of a trajectory's energy whenever the search jumps to an unrelated structure. A real change of electronic state at a given structure shows against its single point, and is then listed as a doubt."}, "known_errors": ["This sort of step hasn't been checked against measurements on surfaces.", "A search with twice the effort and another seed led DFT to a highest saddle or a product over 0.1 eV lower in 8 of 28 repeated cases (by up to 1.19 eV), and to another sort of outcome in 3. On bare oxides alone, it found a lower one in 4 of 7. A finer k-mesh changed 14 cases' energies by 0.003 eV on average (0.4% of their mean size), and by at most 0.01.", "Molecules and crystals passed our check of the changes between like cases, against measured or tabulated enthalpies, which include the vibrations that these energies lack. r²SCAN+rVV10's mean errors, with their shares of the enthalpies' mean size, were 0.17 eV (5%) for 19 sublimations of halides, 0.10 eV (9%) for 13 gaseous dimers and adducts, 0.31 eV (33%) for 9 gas reactions that each exchange two to four F for Cl (half of it from InF₃ alone) and 0.33 eV (35%) for 4 reactions that form gaseous acetylacetonates. In the first two groups its values mostly lie above the enthalpies. On r²SCAN+rVV10's structures the four shares were 4, 8, 50 and 52% in HSE06-D3(BJ); 11, 10, 39 and 46% in rev-vdW-DF2; 43, 42, 41 and 53% in RPBE; 4, 5, 35 and 24% in ωB97M-V.", "Energies are electronic ones, extrapolated to no smearing, with no zero-point, thermal or entropy terms and no spin–orbit coupling. They hold for this slab and coverage, and the slab's size wasn't varied for this case."], "doubts": ["This is one patch of 1.5 nm² of one glass, whose sites differ from each other and from other patches'. It has strained small rings, and hollows about 5 Å deep. Its two silanols are a vicinal pair, with no hydrogen bond. One top Si is strongly flattened, and may be unusually reactive.", "The reacting Si is in a strained three-membered ring, so it's probably more reactive than most of a silica surface.", "Some of these results are doubtful; see the notes after them."], "reacting_bonds": {"site_and_mechanism": "H goes to a bridging O of the same Si atom", "bonds_to_form": ["O97–Si79", "H96–O80"], "bonds_to_break": ["H96–O109"], "bonds_free_to_break_or_stay": ["O80–Si79"]}, "outcome": "One saddle was found on the path.", "values": [{"quantity": "barrier", "definition": "The energy of the saddle less that of the adsorbed complex. The path itself starts 0.49 eV above the latter, and no barrier between those two was calculated.", "eV": {"r²SCAN+rVV10": 1.03, "HSE06-D3(BJ)": 1.02, "rev-vdW-DF2": 0.99, "RPBE": 1.01, "ωB97M-V": 1.06}, "agreement": "The slab's 4 methods with dispersion span 0.07 eV, or 7% of r²SCAN+rVV10's value.", "zero_point_term_to_add_eV": {"r²SCAN+rVV10": -0.09}}, {"quantity": "saddle's energy from the gas", "definition": "The energy of the saddle less that of the reactants apart. It's negative where the saddle lies below the gas's level.", "eV": {"r²SCAN+rVV10": -0.04, "HSE06-D3(BJ)": 0.11, "rev-vdW-DF2": 0.13, "RPBE": 1.12, "ωB97M-V": 0.08}, "agreement": "The slab's 4 methods with dispersion disagree on the sign, and span 0.17 eV. RPBE, without dispersion, has the opposite sign to r²SCAN+rVV10."}, {"quantity": "reverse barrier", "definition": "The energy of the saddle less that of the path's end.", "eV": {"r²SCAN+rVV10": 1.41, "HSE06-D3(BJ)": 1.51, "rev-vdW-DF2": 1.24, "RPBE": 1.16, "ωB97M-V": 1.54}, "agreement": "The slab's 4 methods with dispersion span 0.30 eV, or 21% of r²SCAN+rVV10's value.", "zero_point_term_to_add_eV": {"r²SCAN+rVV10": -0.09}}, {"quantity": "largest rise", "definition": "Each method's own largest rise from one state to a later one, between the reactants and the products, among the states that it calculated. In r²SCAN+rVV10 it's from the adsorbed complex to the saddle.", "eV": {"r²SCAN+rVV10": 1.03, "HSE06-D3(BJ)": 1.02, "rev-vdW-DF2": 0.99, "RPBE": 1.12, "ωB97M-V": 1.06}, "agreement": "The slab's 4 methods with dispersion span 0.07 eV, or 7% of r²SCAN+rVV10's value.", "zero_point_term_to_add_eV": {"r²SCAN+rVV10": -0.09}}, {"quantity": "adsorption energy", "definition": "The energy of the adsorbed complex less that of the reactants apart. It's negative where the gas binds, before it reacts. Only places near the reacting sites were searched.", "eV": {"r²SCAN+rVV10": -1.07, "HSE06-D3(BJ)": -0.91, "rev-vdW-DF2": -0.86, "RPBE": 0.1, "ωB97M-V": -0.99}, "agreement": "The slab's 4 methods with dispersion agree on the sign, and span 0.21 eV, or 20% of r²SCAN+rVV10's value. RPBE, without dispersion, has the opposite sign to r²SCAN+rVV10."}, {"quantity": "reaction energy", "definition": "The energy of the path's end less that of the reactants apart. It's negative where the step releases energy. The product is the minimum in which this path ends, and may not be the lowest.", "eV": {"r²SCAN+rVV10": -1.45, "HSE06-D3(BJ)": -1.4, "rev-vdW-DF2": -1.12, "RPBE": -0.04, "ωB97M-V": -1.46}, "agreement": "The slab's 4 methods with dispersion agree on the sign, and span 0.34 eV, or 23% of r²SCAN+rVV10's value. RPBE, without dispersion, has the same sign as r²SCAN+rVV10."}, {"quantity": "reaction energy once the surface has settled", "definition": "The same equation's energy, with the surface after in the lowest form that a separate search found for the ligand on that atom. It was relaxed by DFT, at a cutoff of 570 eV throughout, and no path to it was calculated. This record's doubts don't cover that form. The surface's own O may have changed sites or bonds in it.", "eV": {"r²SCAN+rVV10": -2.13, "rev-vdW-DF2": -1.72, "RPBE": -0.31, "HSE06-D3(BJ)": -2.01, "ωB97M-V": -2.0}, "agreement": "The slab's 4 methods with dispersion agree on the sign, and span 0.41 eV, or 19% of r²SCAN+rVV10's value. RPBE, without dispersion, has the same sign as r²SCAN+rVV10."}], "notes": ["No rate is given, since the barrier or the vibrations that were calculated don't support one."], "states": {"about": "All of these are r²SCAN+rVV10's, unless a key names another method. An atom's number is its place in the cell, and a bonded neighbour is any atom within about 1.3 times the sum of the covalent radii, which at a saddle can be a mere contact. Energies count from the surface before the step, with any arriving gas far away. An imaginary wavenumber is from DFT's curvature along a direction that the optimiser's model gave, so its size is a lower limit. Stiff vibrations are the harmonic ones above 1300 cm⁻¹, of the atoms around the reacting bonds alone. A slab's gap and edges are those of the whole thin slab at its k-points, surface states and underside included, so they aren't the material's own. Where a molecule has no bound empty level, its LUMO is a state of its box. The dipole is the whole cell's, and is positive where its positive end is on top.", "in_order": [{"state": "the surface before the step", "is": "a minimum", "lengths_Å": {"O80–Si79": 1.67}, "stiff_vibrations_per_cm": [3892], "bonded_neighbours_Å": {"Si79": "O94 1.62, O70 1.62, O68 1.65, O80 1.67", "O80": "Si75 1.67, Si79 1.67"}, "bader_charges_e": {"Si79": 3.34, "O80": -1.67}, "gap_eV": {"r²SCAN+rVV10": 5.78, "HSE06-D3(BJ)": 6.88}, "band_edges_from_the_vacuum_eV": {"r²SCAN+rVV10": {"highest_filled": -7.85, "lowest_empty": -2.07}, "HSE06-D3(BJ)": {"highest_filled": -8.77, "lowest_empty": -1.89}}, "dipole_e_Å": -0.31}, {"state": "the arriving gas", "is": "a molecule of C₅H₂O₂F₆", "lengths_Å": {"H96–O109": 1.01}, "stiff_vibrations_per_cm": [1388, 1543, 1665, 2895], "bonded_neighbours_Å": {"H96": "O109 1.01", "O97": "C98 1.23", "O109": "H96 1.01, C104 1.31"}, "bader_charges_e": {"H96": 0.65, "O97": -1.15, "O109": -1.16}, "homo_lumo_gap_eV": {"r²SCAN+rVV10": 3.76, "HSE06-D3(BJ)": 4.67}}, {"state": "the adsorbed complex", "is": "a minimum off the path, the lowest that was found with the gas whole, which may lie at another site", "energy_eV": -1.07, "lengths_Å": {"H96–O109": 1.03, "O97–Si71": 1.79, "H96–O94": 1.49}, "stiff_vibrations_per_cm": [1415, 1524, 1638, 2523, 3836], "bonded_neighbours_Å": {"Si71": "O65 1.69, O66 1.72, O78 1.73, O90 1.74, O97 1.79", "O94": "H95 0.96, Si79 1.67", "H96": "O109 1.03", "O97": "C98 1.25, Si71 1.79", "O109": "H96 1.03, C104 1.28"}, "bader_charges_e": {"Si71": 3.35, "O94": -1.41, "H96": 0.68, "O97": -1.32, "O109": -1.17, "sum over the atoms from the gas": -0.04}, "gap_eV": {"r²SCAN+rVV10": 2.0, "HSE06-D3(BJ)": 3.22}, "dipole_e_Å": 0.43, "other_bonds_since_the_reactants": "Si71–O97 formed"}, {"state": "the path's start", "is": "a minimum", "energy_eV": -0.58, "lengths_Å": {"O97–Si79": 3.02, "H96–O80": 2.33, "H96–O109": 0.99, "O80–Si79": 1.68}}, {"state": "the saddle", "is": "a saddle", "energy_eV": -0.04, "lengths_Å": {"O97–Si79": 2.01, "H96–O80": 1.12, "H96–O109": 1.3, "O80–Si79": 1.83}, "angles_deg": {"O80–Si79–O97": 79, "O109–H96–O80": 169, "Si79–O80–H96": 107}, "imaginary_wavenumber_per_cm": 113, "stiff_vibrations_per_cm": [1523, 1627, 1715, 3864], "bonded_neighbours_Å": {"Si79": "O94 1.63, O70 1.64, O68 1.68, O80 1.83, O97 2.01", "O80": "H96 1.12, Si75 1.71, Si79 1.83", "H96": "O80 1.12", "O97": "C98 1.26, Si79 2.01", "O109": "C104 1.25"}, "bader_charges_e": {"Si79": 3.34, "O80": -1.57, "H96": 0.67, "O97": -1.29, "O109": -1.19, "sum over the atoms from the gas": -0.14}, "gap_eV": {"r²SCAN+rVV10": 3.32, "HSE06-D3(BJ)": 4.19}, "dipole_e_Å": -0.26}, {"state": "the path's end", "is": "a minimum", "energy_eV": -1.45, "lengths_Å": {"O97–Si79": 1.66, "H96–O80": 0.97, "H96–O109": 1.85, "O80–Si79": 4.06}, "stiff_vibrations_per_cm": [1439, 1701, 3492, 3618], "bonded_neighbours_Å": {"Si79": "O70 1.59, O94 1.60, O68 1.63, O97 1.66", "O80": "H96 0.97, Si75 1.61", "H96": "O80 0.97", "O97": "C98 1.32, Si79 1.66", "O109": "C104 1.22"}, "bader_charges_e": {"Si79": 3.35, "O80": -1.46, "H96": 0.63, "O97": -1.41, "O109": -1.17, "sum over the atoms from the gas": -0.22}, "gap_eV": {"r²SCAN+rVV10": 3.56, "HSE06-D3(BJ)": 4.68}, "dipole_e_Å": -0.66, "other_bonds_since_the_reactants": "O50–Si71 formed"}]}, "structures": {"about": "Positions in Å of the reacting groups and the atoms that hold them, with the vacuum along +z. The minima and saddles are r²SCAN+rVV10's. The slab is periodic in its plane, so two bonded atoms may be printed a cell apart.", "the path's start": "O68 11.74 6.10 13.36; O70 9.78 6.20 15.11; Si75 13.25 8.59 14.41; Si79 11.40 6.35 14.94; O80 12.11 7.81 15.36; O94 12.13 5.18 15.79; H96 10.64 8.43 17.05; O97 10.97 6.92 17.88; C98 9.86 6.66 18.33; C99 9.62 5.29 18.99; F100 8.76 4.58 18.26; F101 10.76 4.60 19.10; F102 9.10 5.44 20.22; C103 8.73 7.53 18.25; C104 8.84 8.67 17.52; C105 7.65 9.59 17.27; F106 6.63 9.29 18.06; F107 7.98 10.87 17.46; F108 7.24 9.46 15.99; O109 9.91 9.09 16.90; H110 7.78 7.25 18.68", "the saddle": "O68 11.76 6.22 13.45; O70 9.83 5.96 15.03; Si75 13.33 8.61 14.39; Si79 11.44 6.19 15.10; O80 12.26 7.79 15.44; O94 12.44 4.96 15.47; H96 11.53 8.41 16.02; O97 11.16 6.36 17.09; C98 10.18 6.58 17.86; C99 9.88 5.41 18.79; F100 9.49 4.35 18.06; F101 10.98 5.05 19.47; F102 8.91 5.67 19.68; C103 9.39 7.72 17.93; C104 9.64 8.90 17.22; C105 8.57 10.00 17.35; F106 8.06 10.07 18.59; F107 9.06 11.20 17.04; F108 7.55 9.72 16.51; O109 10.60 9.20 16.48; H110 8.54 7.70 18.59", "the path's end": "O68 11.62 5.90 13.34; O70 9.56 5.13 14.87; Si75 13.23 8.75 14.62; Si79 11.14 5.06 14.65; O80 12.65 8.53 16.10; O94 11.71 3.56 14.70; H96 11.72 8.28 16.15; O97 11.86 5.83 15.93; C98 11.76 5.65 17.23; C99 12.70 4.59 17.79; F100 12.16 3.37 17.65; F101 13.87 4.61 17.15; F102 12.94 4.78 19.09; C103 10.91 6.31 18.05; C104 9.94 7.27 17.58; C105 8.81 7.58 18.58; F106 8.17 6.46 18.94; F107 9.33 8.14 19.69; F108 7.92 8.43 18.07; O109 9.95 7.86 16.51; H110 10.91 6.05 19.10"}, "notes_on_the_results": {"doubts": ["The path's start lies 0.49 eV above the adsorbed complex. No path up to it was converged, so a higher saddle may lie there.", "By the path's end, O50–Si71 formed too. The equation doesn't show that, and the energies include it.", "In the adsorbed complex, from which the barrier counts, the gas is bonded to Si71 and not to the reacting site. In r²SCAN+rVV10 0.49 eV of that value is its move from there to the path's start."]}, "run_times": ["search for a molecule's low forms with the learned potential OrbMol-v2 (15 atoms): 82 s on 8 vCPUs (AMD EPYC).", "search for the step's paths with the learned potential PET-MAD and D3(BJ) (110 atoms): 3,989 s on 16 vCPUs (AMD EPYC).", "r²SCAN+rVV10 relaxation, with the learned potential PET-MAD choosing the steps, 12 runs (95 to 110 atoms): 63 to 186 s each on 16 vCPUs (AMD EPYC, AMD EPYC 9755, Intel Xeon, Intel Xeon 6975P-C).", "r²SCAN+rVV10 single point, with a search for lower electronic states, 15 runs (95 to 110 atoms): 52 to 257 s each on 16 vCPUs (AMD EPYC, AMD EPYC 9755, Intel Xeon, Intel Xeon Platinum 8488C).", "r²SCAN+rVV10 relaxation of a molecule in the DFT code, with the learned potential PET-MAD choosing the steps (15 atoms): 44 s on 8 vCPUs (AMD EPYC).", "r²SCAN+rVV10 single point of a molecule in the DFT code, with a search for lower electronic states (15 atoms): 38 s on 8 vCPUs (AMD EPYC).", "r²SCAN+rVV10 search for saddles and their ends in the DFT code, with the learned potential PET-MAD choosing the steps (110 atoms): 2,971 s on 16 vCPUs (AMD EPYC).", "rev-vdW-DF2 single point of a molecule in the DFT code, with a search for lower electronic states (15 atoms): 22 s on 8 vCPUs (AMD EPYC).", "RPBE single point of a molecule in the DFT code, with a search for lower electronic states (15 atoms): 12 s on 8 vCPUs (AMD EPYC).", "HSE06-D3(BJ) single point of a molecule in the DFT code, with a search for lower electronic states, 2 runs (15 atoms): 17 to 19 s each on one H200.", "ωB97M-V single point of a molecule in the DFT code, with a search for lower electronic states, 2 runs (15 atoms): 18 to 22 s each on one H200.", "rev-vdW-DF2 single point, with a search for lower electronic states, 3 runs (95 to 110 atoms): 82 to 103 s each on 16 vCPUs (AMD EPYC, AMD EPYC 9755).", "RPBE single point, with a search for lower electronic states, 3 runs (95 to 110 atoms): 34 to 61 s each on 16 vCPUs (AMD EPYC, AMD EPYC 9755).", "HSE06-D3(BJ) single point, with a search for lower electronic states, 2 runs (95 atoms): 13 to 17 s each on one H200.", "ωB97M-V single point, with a search for lower electronic states, 2 runs (95 atoms): 24 to 26 s each on one H200.", "rev-vdW-DF2 single points on 3 structures in the DFT code, with a search for lower electronic states (110 atoms): 177 s on 16 vCPUs (AMD EPYC).", "RPBE single points on 3 structures in the DFT code, with a search for lower electronic states (110 atoms): 182 s on 16 vCPUs (AMD EPYC).", "HSE06-D3(BJ) single points on 3 structures in the DFT code, with a search for lower electronic states (110 atoms): 38 s on one H200.", "ωB97M-V single points on 3 structures in the DFT code, with a search for lower electronic states (110 atoms): 100 s on one H100.", "r²SCAN+rVV10 force constants by finite differences in the DFT code, 4 runs (95 to 110 atoms): 504 to 603 s each on 16 vCPUs (AMD EPYC).", "r²SCAN+rVV10 force constants by finite differences in the DFT code (15 atoms): 146 s on 8 vCPUs (AMD EPYC).", "search for low forms with the learned potential PET-MAD and D3(BJ), 5 runs (95 to 110 atoms): 2,016 to 6,068 s each on 16 vCPUs (AMD EPYC, Intel Xeon).", "HSE06-D3(BJ) single point, with a search for lower electronic states (110 atoms): 17 s on one H100.", "ωB97M-V single point, with a search for lower electronic states (110 atoms): 35 s on one H100.", "r²SCAN+rVV10 relaxation of a molecule in the DFT code, with the learned potential OrbMol-v2 choosing the steps (15 atoms): 27 s on 16 vCPUs (AMD EPYC).", "r²SCAN+rVV10 single point of a molecule in the DFT code, with a search for lower electronic states (15 atoms): 29 s on 16 vCPUs (AMD EPYC).", "rev-vdW-DF2 single point of a molecule in the DFT code, with a search for lower electronic states (15 atoms): 20 s on 16 vCPUs (AMD EPYC).", "RPBE single point of a molecule in the DFT code, with a search for lower electronic states (15 atoms): 13 s on 16 vCPUs (AMD EPYC)."]}